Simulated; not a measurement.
{"formula": "CaThBr6", "space_group": "Pmma", "property": "Seebeck coefficient against doping and temperature", "of": {"carriers": "holes"}, "method": {"name": "Boltzmann equation at a constant relaxation time, on r²SCAN's bands with spin–orbit coupling and without rVV10", "program": "The DFT code and BoltzTraP2 26.3.1", "known_error": "In our only tests with gaps over 1 eV in r²SCAN, on three oxides and TiCoSb, whose gaps reach 2.2 eV, it fell short of all 14 measured coefficients, typically by a third. Our checks add no k-points between the lines that a note describes, so a value can occasionally be off by several times what they show, above all where many bands cross near an edge, as in a supercell."}, "notes": ["Each mass is that of one parabolic band with as many holes and the same conductivity or Seebeck coefficient.", "While one sign of carrier conducts, the coefficient depends on how the relaxation time changes with energy, and not on its length. The second set of values has scattering in proportion to the density of states, which in doped crystals missed measurements by more, nearly always falling short, and sometimes had the wrong sign.", "The highest power factor is sought among the dopings of 10¹⁷ to 10²¹ per cm³ that give the coefficient the carriers' own sign, and leave the Fermi level within 0.5 eV of the gap.", "Doping only moves the Fermi level in the static crystal's bands, which is crude at 10²¹ per cm³. Phonon drag and polarons are left out, and whether the crystal can be so doped or so heated isn't calculated.", "The remaining notes are on the crystal's structure and ground state.", "The gap of a halide in r²SCAN+rVV10 is typically 25 to 35% too narrow, by our tests."], "caution": "Some of these results are doubtful; see the notes after them.", "values": {"net_doping_per_cm3": [1e+18, 1e+19, 1e+20, 1e+21], "seebeck_coefficient_microvolt_per_K": {"300 K": [536, 340, 156, 33], "600 K": [620, 422, 228, 68], "900 K": [670, 472, 276, 102]}, "seebeck_coefficient_with_scattering_by_density_of_states_microvolt_per_K": {"300 K": [477, 282, 113, -5], "600 K": [570, 373, 182, 12], "900 K": [620, 422, 226, 42]}, "seebeck_coefficient_by_axis_microvolt_per_K": {"a": {"300 K": [539, 342, 157, 19], "600 K": [612, 414, 218, 40], "900 K": [652, 454, 256, 66]}, "b": {"300 K": [557, 360, 177, 56], "600 K": [654, 456, 263, 109], "900 K": [713, 515, 320, 144]}, "c": {"300 K": [471, 273, 80, 77], "600 K": [555, 357, 167, 156], "900 K": [666, 469, 285, 212]}}, "conductivity_over_relaxation_time_1e18_per_ohm_m_s": {"300 K": [0.02, 0.2, 1.8, 10], "600 K": [0.015, 0.15, 1.4, 8.9], "900 K": [0.011, 0.11, 1.1, 7.4]}, "conductivity_over_relaxation_time_by_axis_1e18_per_ohm_m_s": {"a": {"300 K": [0.043, 0.43, 3.9, 19], "600 K": [0.032, 0.32, 3.0, 16], "900 K": [0.023, 0.22, 2.1, 13]}, "b": {"300 K": [0.012, 0.12, 1.1, 10], "600 K": [0.011, 0.11, 1.1, 9.7], "900 K": [0.0099, 0.099, 0.97, 8.7]}, "c": {"300 K": [0.0055, 0.052, 0.33, 0.44], "600 K": [0.0023, 0.023, 0.18, 0.68], "900 K": [0.0014, 0.014, 0.13, 0.89]}}, "fermi_level_below_the_valence_band_top_eV": {"300 K": [-0.1, -0.04, 0.04, 0.21], "600 K": [-0.26, -0.14, -0.01, 0.18], "900 K": [-0.45, -0.27, -0.08, 0.15]}, "conductivity_mass_in_electron_masses": {"300 K": [1.4, 1.4, 1.6, 2.8], "600 K": [1.9, 1.9, 2.0, 3.2], "900 K": [2.5, 2.5, 2.6, 3.8]}, "seebeck_mass_in_electron_masses": {"300 K": [1.4, 1.4, 1.4, 1.1], "600 K": [1.3, 1.3, 1.3, 1.2], "900 K": [1.3, 1.3, 1.3, 1.2]}, "highest_power_factor_over_relaxation_time_1e10_W_per_m_K2_s": {"300 K": 4.4, "600 K": 7.9, "900 K": 10}, "doping_at_that_power_factor_per_cm3": {"300 K": 9e+19, "600 K": 2e+20, "900 K": 3e+20}, "seebeck_coefficient_at_that_power_factor_microvolt_per_K": {"300 K": 162, "600 K": 176, "900 K": 180}, "gap_of_these_bands_eV": 2.51}, "structure": {"cell": {"a": 9.08, "b": 4.211, "c": 12.13}, "sites": [["Ca", "2e", 0.25, 0, 0.2328], ["Th", "2f", 0.25, 0.5, 0.7564], ["Br", "2e", 0.25, 0, 0.587], ["Br", "2f", 0.25, 0.5, 0.0664], ["Br", "4i", 0.0668, 0, 0.8633], ["Br", "4j", 0.0565, 0.5, 0.3478]], "relaxed_in": "r²SCAN+rVV10", "starting_structure": "a calculated one from the Materials Project"}, "ground_state": {"method": "r²SCAN+rVV10", "program": "dft", "energy_above_hull_meV_per_atom": 42, "magnetic_order": "none"}, "notes_on_the_results": {"notes": ["The bands have a gap of 2.51 eV, against a gap of 2.61 eV without spin–orbit coupling. r²SCAN puts empty f bands too low and filled ones too high, so these results would be unreliable if the narrow f bands of Th lay near a band edge, which this calculation doesn't tell.", "The sums count the calculated bands' states within 1.2 eV of the band edges, with BoltzTraP2's limit on the Fermi function's argument (fd._FD_XMAX) set to 60. For the second set, our script finds the mean squared velocity at each energy in bins of 0.005 meV, on up to eight randomly shifted k-meshes.", "BoltzTraP2 interpolated the bands from 324 k-points that symmetry leaves distinct, and misses further points near the edges by about 1 meV. The crystal's lattice planes lie up to 12.1 Å apart, so each k-point near a band edge was put on a line of 16 across the zone, at right angles to those planes. As a check, the sums were repeated with lines of half as many, and with a Fourier series that is smoother from one line to the next, each time with other random shifts. That changes the given tables of Seebeck coefficients and conductivities by 2% or less, with a coefficient's size taken as at least 86 μV/K and at most 500.", "The values without an axis are for grains of all orientations side by side. It can conduct under 5% as well along c as it does at best, so the coefficient there is of little use."]}, "run_times": {"this_property": ["r²SCAN single point, 2 runs (16 atoms): 17 s (24 k-points) and 24 s (84 k-points) on 4 vCPUs (AMD EPYC).", "r²SCAN single point with band energies (16 atoms, 24 k-points, bands at 54 k-points): 18 s on 16 vCPUs (AMD EPYC).", "r²SCAN single point with band energies (16 atoms, 24 k-points, bands at 16 k-points): 21 s on 4 vCPUs (AMD EPYC).", "r²SCAN+SOC single point with band energies, 3 runs (16 atoms, 24 k-points): from 26 s (bands at 24 k-points) to 44 s (bands at 66 k-points) on 16 vCPUs (AMD EPYC), summing to 97 s.", "r²SCAN+SOC single point with band energies, 2 runs (16 atoms, 24 k-points): 59 s (bands at 127 k-points) and 83 s (bands at 128 k-points) on 16 vCPUs.", "BoltzTraP2, band interpolation and Boltzmann transport, 3 runs (16 atoms, 26 bands): from 23 s (175 irreducible k-points) to 25 s (324 irreducible k-points) on 4 vCPUs (AMD EPYC), summing to 72 s.", "Together these used 77 vCPU-minutes."]}}